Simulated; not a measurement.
{"formula": "Hf2CoIr2CuGa2", "space_group": "P-4m2", "property": "orbital make-up of the electronic states", "method": {"name": "r²SCAN, with Löwdin's projections of the states", "program": "our DFT code", "known_error": "In our tests on 61 crystals, our DFT code and VASP agreed within 0.05 eV on a centre and 1 point on a share nine times in ten, but another choice of orbitals often changes a share by 10 to 60% of itself, and typically moves a centre by 0.1 eV, or by 0.3 for an early metal's d and 0.7 for a metal's p."}, "notes": ["Our DFT code projects the states on free atoms' orbitals, made orthogonal by Löwdin's method, and our own script averages over energy, so counts and shares are approximate.", "A shell's centre is the mean energy of the middle 80% of its filled states, over all its element's atoms, and its marks are the means around their 10% and 90% points. Its count includes its share of the bonds, so a formally empty shell has one too.", "Energies are from the Fermi level, and states are counted down to −12 eV, or −17 for Hf 5d, Ga 4s and Ga 4p. A shell may have gaps between its marks, so its centre is a mean and needn't be a level. Weight in a distant band can pull a mark far out, and the centre too.", "Densities of states are of both spins, and are converged to about 5%, except beside narrow peaks and in dips. Those at the Fermi level are averaged over about 0.1 eV, so beside a steep edge they take in its tail.", "The rest of the states lies in shells that aren't named, such as most elements' outer s, or in no orbital, as between the atoms. Most metals' empty p shells aren't projected on, so their neighbours' counts and shares take in part of that weight.", "These states are calculated without spin–orbit coupling, which would split Hf 5d and Ir 5d.", "The remaining notes are on the crystal's structure and ground state.", "r²SCAN puts the magnetic metals Cr, Fe and Co too low in energy beside many of their compounds, so one that has been made can seem unstable, most of all where that element is among its competing phases.", "r²SCAN can give a metal moments that are too large, or that the real one lacks, and can choose the wrong order."], "structure": {"cell": {"a": 4.396, "c": 6.245}, "sites": [["Hf", "2g", 0, 0.5, 0.2478], ["Co", "1a", 0, 0, 0], ["Ir", "1b", 0.5, 0.5, 0], ["Ir", "1d", 0, 0, 0.5], ["Cu", "1c", 0.5, 0.5, 0.5], ["Ga", "2g", 0, 0.5, 0.7531]], "relaxed_in": "r²SCAN", "starting_structure": "a calculated one from the Open Quantum Materials Database"}, "values": {"filled_shells": {"Hf 5d": {"electrons_per_atom": 3.1, "centre_eV": -3.24, "lower_mark_eV": -6.5, "upper_mark_eV": -0.7}, "Co 3d": {"electrons_per_atom": 7.8, "centre_eV": -2.34, "lower_mark_eV": -4.1, "upper_mark_eV": -1.2}, "Ir 5d": {"electrons_per_atom": 8.0, "centre_eV": -3.23, "lower_mark_eV": -5.1, "upper_mark_eV": -1.5}, "Cu 3d": {"electrons_per_atom": 9.7, "centre_eV": -3.56, "lower_mark_eV": -4.5, "upper_mark_eV": -2.4}, "Ga 4s": {"electrons_per_atom": 1.1, "centre_eV": -7.65, "lower_mark_eV": -9.4, "upper_mark_eV": -2.7}, "Ga 4p": {"electrons_per_atom": 2.5, "centre_eV": -3.86, "lower_mark_eV": -6.5, "upper_mark_eV": -0.8}}, "states_at_the_fermi_level_per_eV_per_atom": 0.4, "mean_states_per_eV_per_atom_in_ranges_from_the_fermi_level": {"−1.5 to 0 eV": 0.54, "−0.3 to 0 eV": 0.43, "0 to 0.3 eV": 0.4, "0 to 1.5 eV": 0.35}, "shares_at_the_fermi_level_percent": {"Hf 5d": 32, "Ir 5d": 22, "Ga 4p": 18, "Co 3d": 11, "Cu 3d": 6, "Ga 4s": 2, "the rest": 9}, "states_at_the_fermi_level_per_eV_per_atom_of_its_element": {"Hf 5d": 0.52, "Co 3d": 0.35, "Ir 5d": 0.35, "Cu 3d": 0.19, "Ga 4s": 0.032, "Ga 4p": 0.3}}, "ground_state": {"method": "r²SCAN", "program": "our DFT code", "energy_above_hull_meV_per_atom": 61, "magnetic_order": "antiferromagnetic"}, "notes_on_the_results": {"notes": ["Within 1.5 eV of the Fermi level the density of states, per eV and atom and averaged over about 0.1 eV, is highest (1.09) at −1.35 eV. Within 1.5 eV of the Fermi level it is lowest (0.049) at +0.85 eV."]}, "run_times": {"this_property": ["Our DFT code, r²SCAN single point with density of states (16 atoms, 6×6×6 k-mesh, 11×11×11 k-mesh for the density of states, spin-polarised): 3.3 min on 16 vCPUs (AMD EPYC)."]}}